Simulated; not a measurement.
{"material": "amorphous SiO₂/largely crystalline HfO₂ with an oxide layer of 75% Tb and 25% Ca", "family": "dipole layers between amorphous silica and largely crystalline hafnia", "design": {"dopant": "Tb", "codopant": "Ca", "share": 25}, "added_cations_1e14_per_cm2": {"Ca": 1.81, "Tb": 5.44}, "method": "Learned potentials made this structure. NEP89 quenched the two films, and PET-MAD relaxed them, and then, with every mass set to 25 u, melted the middle of the stack at 5000 K, held it at 3200 K for 4.5 ps, cooled it to 1400 K in 9 ps and then to 100 K, and relaxed it. r²SCAN in our DFT code at 500 eV (PAW, Γ point, dipole correction) then relaxed it for up to 12 steps, towards 0.12 eV/Å. Atoms tagged 0 stayed where the potentials put them, and those tagged 2 moved as one body. The undoped stacks' and crystalline oxides' values were calculated beforehand in our DFT code, with the same PAW files. A threshold shift is the vacuum step of a blank, which is the same stack with a layer of HfO₂, less this stack's. The learned potential is poor for open 4f shells, so it melted Y in place of Tb, and only the DFT relaxation tells the two apart. There Tb is trivalent, with its 4f electrons held in the core, so their levels are left out of the gap.", "check_against_measurements": "This method missed its check: for six elements, differences between mean shifts were 0.32 V off, where 0.25 was allowed and predicting no change gives 0.44. That supports a large change's direction, and not its size. The other quantities are unchecked. No measured shift was compared for Ca. No measured shift was compared for Tb.", "limits": "There is no silicon channel, gate metal or fixed charge, and the layer was put at the interface by hand. The potentials have no explicit long-range electrostatics. PET-MAD's energies favour large dipoles more than r²SCAN's do, so it probably exaggerates differences between layers. The slab's free faces can set its gap. The melt's height is fixed by an assumed volume for each oxide, which the added thickness mostly repeats.", "note": "This is one small glass. Its step scatters from glass to glass by 0.6 to 1.2 V, depending on the layer, so only the mean of many is a prediction. A state's shares are as our DFT code divides it among the atoms, and another division would give other shares.", "caution": "Some of these results are doubtful; see the notes after them.", "zero_of_the_shifts": "The blank only adds HfO₂ to HfO₂, which should shift nothing, yet its vacuum step lies 0.26 ± 0.05 V from that of the stack with no layer, for an unknown cause. So the zero of these shifts is unsure by about that much, and those from the blank were mostly more negative than the measured ones.", "threshold_shift_of_all_cells_V": {"mean": -0.544, "standard_error": 0.074, "cells": 127, "mean_from_the_stack_with_no_layer": -0.282}, "r2SCAN": {"vacuum_step_hafnia_less_silica_eV": -1.926, "slab_gap_eV": 3.341, "highest_filled_state_shares": {"O": 0.94, "Si": 0.03, "Hf": 0.0, "Tb": 0.03, "Ca": 0.0}, "lowest_empty_state_shares": {"O": 0.39, "Si": 0.0, "Hf": 0.61, "Tb": 0.0, "Ca": 0.0}, "threshold_shift_V": 0.538, "largest_force_left_eV_per_angstrom": 0.061, "dopants": {"Ca": {"effective_coordination_number": 4.09, "oxygen_bond_angstrom": 2.304, "share_of_its_oxygens_on_Si": 0.44, "share_of_its_oxygens_on_Hf": 0.56}, "Tb": {"effective_coordination_number": 5.21, "oxygen_bond_angstrom": 2.282, "share_of_its_oxygens_on_Si": 0.6, "share_of_its_oxygens_on_Hf": 0.4}}, "Si_O_Si_bridges": 42, "oxygens_on_one_Si": 12, "O_O_bonds": 0}, "structure_from_the_learned_potentials": {"cell_angstrom": [10.5, 10.5, 29.0], "elements": "O O O Si O O Si Si O O O O O O Si O O Si Si O O O Si O O Si Si Si Si O O O Si Si O O O O O O O O O Si O Si O O O O O O Si Si Si O Si O Si O Si O O Si O Si Si O O O O O O O Hf O O O Hf O O O Hf O O O O Hf Hf Hf O Hf Hf Hf O Hf Hf O Hf O Hf Hf O O O Hf Hf O O O O O Hf O O O Hf O O O Hf Hf O Hf O Hf Hf O O O O O O O O O Hf O O O O O O O O Tb Tb Ca O Ca O O O Tb O O O O O Tb Tb O Tb", "tags": "0010101110110011100001100000111101010111100011001100110001111111000011002121222112111212221121211121112122122111121222122221211111122211222212121111111111111111111", "positions_angstrom": [[1.993, 1.491, 8.806], [4.124, 2.274, 7.409], [2.124, 9.222, 12.226], [9.264, 4.665, 5.884], [7.614, 8.762, 12.106], [5.684, 2.677, 5.377], [4.812, 8.738, 8.972], [3.988, 3.344, 11.29], [8.152, 0.105, 10.27], [8.797, 4.752, 7.439], [5.496, 8.24, 16.377], [1.341, 5.814, 9.532], [2.145, 7.383, 7.869], [10.11, 0.345, 8.561], [6.77, 4.97, 11.124], [0.245, 7.408, 12.644], [3.577, 3.443, 9.71], [0.971, 0.713, 7.798], [4.201, 2.12, 5.803], [4.209, 0.537, 5.441], [8.827, 8.846, 5.894], [3.639, 2.999, 14.443], [8.571, 0.772, 8.889], [0.707, 1.694, 6.515], [6.186, 9.282, 5.874], [2.077, 8.446, 6.636], [9.853, 7.606, 6.204], [4.667, 9.713, 6.262], [4.067, 1.673, 13.639], [4.982, 8.636, 12.499], [7.948, 4.428, 12.088], [7.12, 4.728, 9.528], [0.854, 7.152, 8.833], [8.522, 4.148, 13.637], [7.365, 2.613, 7.508], [5.472, 3.998, 11.408], [4.688, 10.034, 7.85], [4.949, 7.245, 8.346], [10.116, 9.816, 11.87], [3.556, 8.515, 9.983], [3.494, 0.398, 14.437], [10.065, 7.369, 7.83], [2.804, 2.816, 5.23], [7.881, 3.848, 8.426], [3.876, 1.895, 12.016], [7.358, 1.202, 13.944], [1.689, 9.894, 7.241], [1.978, 3.761, 7.507], [2.197, 5.496, 14.422], [6.309, 6.538, 11.306], [3.549, 8.567, 5.961], [7.71, 10.076, 7.897], [3.381, 8.34, 12.777], [3.261, 5.492, 13.195], [2.926, 2.761, 8.376], [8.186, 3.61, 5.211], [1.425, 3.113, 6.122], [6.061, 8.941, 10.046], [8.54, 10.056, 11.7], [8.155, 0.805, 12.649], [6.216, 8.206, 11.468], [7.841, 2.721, 14.269], [5.721, 1.482, 13.791], [0.671, 8.564, 11.657], [9.304, 6.249, 5.468], [7.235, 2.443, 5.886], [7.643, 9.903, 6.287], [7.726, 0.898, 5.595], [8.654, 2.466, 9.26], [2.989, 4.348, 12.062], [0.268, 4.088, 5.551], [0.856, 7.983, 5.652], [8.333, 4.906, 23.736], [9.575, 8.437, 20.044], [1.789, 3.153, 23.36], [1.689, 1.3, 19.48], [8.331, 1.407, 23.732], [0.318, 10.154, 21.975], [9.704, 8.404, 22.261], [4.518, 10.299, 18.107], [9.673, 10.166, 18.016], [0.316, 3.156, 21.973], [5.617, 8.378, 18.498], [9.405, 6.838, 18.027], [1.476, 6.627, 17.991], [3.04, 10.161, 21.777], [4.238, 8.472, 20.084], [1.79, 10.154, 23.362], [1.79, 6.653, 23.356], [7.04, 6.654, 23.364], [6.642, 6.475, 18.582], [2.665, 3.15, 19.636], [4.456, 8.406, 22.259], [2.952, 10.145, 19.515], [3.084, 8.406, 23.728], [8.239, 10.12, 19.57], [8.273, 6.833, 19.687], [7.026, 8.482, 20.013], [7.036, 3.154, 23.361], [0.735, 1.372, 15.94], [8.324, 2.96, 19.687], [0.191, 4.94, 18.165], [0.641, 1.405, 23.788], [1.573, 4.901, 19.832], [3.084, 4.904, 23.727], [9.704, 1.404, 22.261], [0.339, 1.451, 17.941], [5.893, 8.408, 23.789], [5.566, 3.153, 21.971], [7.069, 9.736, 17.864], [9.533, 1.333, 20.111], [3.178, 6.802, 12.184], [5.466, 1.711, 18.489], [3.042, 6.656, 21.773], [4.143, 1.408, 20.134], [5.568, 6.656, 21.974], [4.451, 1.404, 22.261], [0.643, 4.907, 23.786], [4.079, 6.786, 18.15], [8.292, 10.155, 21.778], [7.039, 10.154, 23.361], [9.702, 4.905, 22.261], [8.334, 8.404, 23.734], [5.264, 4.989, 18.448], [0.643, 8.402, 23.787], [2.714, 6.673, 19.668], [0.39, 8.38, 18.156], [9.491, 3.005, 18.066], [1.492, 3.267, 17.852], [1.863, 9.857, 17.583], [6.643, 3.588, 18.806], [8.29, 6.654, 21.778], [0.318, 6.654, 21.967], [5.892, 4.904, 23.786], [7.04, 1.281, 19.685], [5.107, 5.022, 16.508], [4.455, 4.904, 22.257], [5.89, 1.404, 23.787], [3.037, 3.15, 21.774], [3.082, 1.406, 23.736], [9.195, 4.914, 19.979], [8.288, 3.158, 21.777], [1.715, 8.486, 19.766], [5.57, 10.155, 21.968], [0.192, 4.929, 16.241], [5.337, 10.367, 15.811], [1.6, 9.887, 15.35], [8.347, 8.884, 16.238], [10.117, 4.053, 13.73], [10.466, 6.401, 14.504], [0.685, 8.265, 10.043], [7.746, 5.18, 14.59], [4.702, 5.566, 13.932], [1.274, 3.479, 15.176], [3.151, 8.286, 14.419], [0.105, 8.421, 15.997], [4.105, 3.217, 18.284], [7.433, 0.022, 15.03], [4.136, 4.999, 20.149], [3.447, 6.402, 9.686], [3.972, 6.74, 15.82], [5.755, 1.87, 16.543], [5.836, 3.856, 14.968]]}, "structure_after_r2SCAN": {"cell_angstrom": [10.5, 10.5, 29.0], "elements": "O O O Si O O Si Si O O O O O O Si O O Si Si O O O Si O O Si Si Si Si O O O Si Si O O O O O O O O O Si O Si O O O O O O Si Si Si O Si O Si O Si O O Si O Si Si O O O O O O O Hf O O O Hf O O O Hf O O O O Hf Hf Hf O Hf Hf Hf O Hf Hf O Hf O Hf Hf O O O Hf Hf O O O O O Hf O O O Hf O O O Hf Hf O Hf O Hf Hf O O O O O O O O O Hf O O O O O O O O Tb Tb Ca O Ca O O O Tb O O O O O Tb Tb O Tb", "tags": "0010101110110011100001100000111101010111100011001100110001111111000011002121222112111212221121211121112122122111121222122221211111122211222212121111111111111111111", "positions_angstrom": [[1.993, 1.491, 8.806], [4.124, 2.274, 7.409], [2.143, 9.387, 12.148], [9.264, 4.665, 5.884], [7.663, 8.824, 12.074], [5.684, 2.677, 5.377], [4.836, 8.761, 8.956], [3.983, 3.47, 11.198], [8.127, 0.141, 10.236], [8.797, 4.752, 7.439], [5.595, 8.358, 16.202], [1.328, 5.837, 9.565], [2.145, 7.383, 7.869], [10.11, 0.345, 8.561], [6.779, 5.038, 11.058], [0.333, 7.517, 12.558], [3.598, 3.544, 9.63], [0.971, 0.713, 7.798], [4.201, 2.12, 5.803], [4.209, 0.537, 5.441], [8.827, 8.846, 5.894], [3.679, 3.187, 14.255], [8.57, 0.792, 8.858], [0.707, 1.694, 6.515], [6.186, 9.282, 5.874], [2.077, 8.446, 6.636], [9.853, 7.606, 6.204], [4.667, 9.713, 6.262], [4.07, 1.837, 13.477], [5.047, 8.768, 12.417], [7.972, 4.466, 11.975], [7.09, 4.768, 9.47], [0.854, 7.152, 8.833], [8.58, 4.217, 13.504], [7.365, 2.613, 7.508], [5.476, 4.083, 11.376], [4.688, 10.034, 7.85], [4.938, 7.28, 8.316], [10.149, 9.908, 11.82], [3.602, 8.566, 9.998], [3.454, 0.592, 14.265], [10.065, 7.369, 7.83], [2.804, 2.816, 5.23], [7.881, 3.848, 8.426], [3.806, 2.014, 11.872], [7.34, 1.325, 13.81], [1.689, 9.894, 7.241], [1.978, 3.761, 7.507], [2.212, 5.666, 14.292], [6.338, 6.603, 11.271], [3.549, 8.567, 5.961], [7.71, 10.076, 7.897], [3.434, 8.507, 12.634], [3.269, 5.654, 13.068], [2.926, 2.761, 8.376], [8.186, 3.61, 5.211], [1.425, 3.113, 6.122], [6.119, 8.964, 9.976], [8.57, 10.128, 11.653], [8.217, 0.904, 12.574], [6.272, 8.271, 11.409], [7.858, 2.825, 14.164], [5.722, 1.632, 13.57], [0.717, 8.678, 11.57], [9.304, 6.249, 5.468], [7.235, 2.443, 5.886], [7.643, 9.903, 6.287], [7.726, 0.898, 5.595], [8.66, 2.49, 9.255], [3.004, 4.533, 11.912], [0.268, 4.088, 5.551], [0.856, 7.983, 5.652], [8.389, 5.103, 23.492], [9.642, 8.622, 19.807], [1.845, 3.35, 23.116], [1.751, 1.454, 19.21], [8.387, 1.604, 23.488], [0.373, 10.351, 21.731], [9.76, 8.6, 22.018], [4.562, 10.456, 17.874], [9.724, 10.346, 17.793], [0.371, 3.352, 21.729], [5.686, 8.541, 18.311], [9.452, 7.012, 17.792], [1.538, 6.803, 17.736], [3.096, 10.358, 21.533], [4.294, 8.662, 19.863], [1.845, 10.351, 23.119], [1.846, 6.85, 23.112], [7.096, 6.85, 23.12], [6.701, 6.64, 18.405], [2.723, 3.313, 19.387], [4.512, 8.603, 22.015], [3.0, 10.311, 19.254], [3.14, 8.603, 23.485], [8.299, 10.306, 19.337], [8.343, 7.021, 19.457], [7.095, 8.664, 19.81], [7.092, 3.35, 23.117], [0.725, 1.515, 15.728], [8.372, 3.146, 19.444], [0.232, 5.12, 17.947], [0.697, 1.602, 23.545], [1.633, 5.078, 19.592], [3.14, 5.1, 23.483], [9.759, 1.601, 22.017], [0.36, 1.633, 17.71], [5.948, 8.605, 23.545], [5.621, 3.35, 21.727], [7.112, 9.92, 17.676], [9.597, 1.532, 19.869], [3.19, 6.969, 12.078], [5.524, 1.884, 18.242], [3.098, 6.852, 21.529], [4.196, 1.593, 19.886], [5.624, 6.853, 21.73], [4.507, 1.6, 22.017], [0.698, 5.104, 23.542], [4.143, 6.961, 17.961], [8.347, 10.351, 21.534], [7.095, 10.351, 23.117], [9.757, 5.101, 22.018], [8.39, 8.601, 23.49], [5.335, 5.159, 18.238], [0.699, 8.598, 23.543], [2.758, 6.848, 19.436], [0.437, 8.56, 17.893], [9.524, 3.184, 17.824], [1.535, 3.436, 17.62], [1.922, 9.974, 17.289], [6.7, 3.748, 18.55], [8.346, 6.851, 21.534], [0.374, 6.85, 21.723], [5.947, 5.101, 23.542], [7.106, 1.466, 19.438], [5.177, 5.2, 16.317], [4.51, 5.101, 22.013], [5.946, 1.6, 23.543], [3.093, 3.347, 21.53], [3.138, 1.603, 23.493], [9.261, 5.099, 19.745], [8.343, 3.355, 21.533], [1.77, 8.666, 19.516], [5.626, 10.352, 21.724], [0.2, 5.073, 16.043], [5.246, 10.46, 15.6], [1.528, 10.03, 15.038], [8.283, 8.982, 16.022], [10.169, 4.101, 13.562], [10.388, 6.508, 14.362], [0.717, 8.338, 9.978], [7.857, 5.308, 14.431], [4.718, 5.735, 13.78], [1.32, 3.607, 14.99], [3.244, 8.499, 14.288], [0.052, 8.572, 15.765], [4.159, 3.397, 18.046], [7.352, 0.127, 14.87], [4.188, 5.176, 19.924], [3.456, 6.424, 9.676], [3.964, 6.899, 15.677], [5.757, 2.008, 16.299], [5.867, 4.015, 14.762]]}, "notes_on_the_results": {"known_limit": "Where our DFT code holds a lanthanide's 4f shell in the core, it uses pslibrary's PAW files with an added f projector. That projector was set by agreement with VASP, so a repeat in VASP isn't wholly independent. "}, "run_times": ["melt and quench of 2 cells with the learned potential PET-MAD, 64 runs (163 atoms): 2,043 to 5,479 s each on 4 vCPUs (AMD EPYC, Intel Xeon).", "r²SCAN relaxation in our DFT code, 127 runs (163 atoms): 131 to 1,026 s each on 16 vCPUs (AMD EPYC, Intel Xeon).", "HSE06 single point in our DFT code, 4 runs (163 atoms): 568 to 912 s each on 16 vCPUs (AMD EPYC, Intel Xeon)."]}